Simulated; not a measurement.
{"formula": "ZrNb4", "space_group": "C2/m", "property": "optical response and colour of a metal", "method": {"name": "r²SCAN", "program": "dft", "known_error": "In our tests on 21 metals, its reflectance near 633 nm missed the measured one by 4 percentage points in the median, but by 19 to 28 in copper, TiN and AuAl₂, and in an earlier test by 38 in VN."}, "notes": ["The spectrum is that of independent particles, without local fields or spin–orbit coupling. The free electrons' damping isn't calculated, but taken as 0.1 eV. The transitions between bands are smeared by 0.1 eV, and their lifetimes, which would smooth peaks and dips, are left out.", "A reflectance is a flat surface's at normal incidence, and the colour is that of its mirror reflection in daylight. They and ε are means over polarisations. The film is free-standing and has that mean ε, and the sunlight is AM1.5G. The sphere is far smaller than the wavelength, and a value for a range is a mean over photon energy.", "The lowest plasmon is taken as the first energy at which ε₁ rises through zero with an ε₂ under 2, or under 5 if that zero is sharp. The strongest peak of energy loss can lie far higher. Over 8 eV ε₁ often grazes zero, so the plasmon can be many eV wide, and another zero could have counted. Its energy hasn't been tested against measurement."], "values": {"unscreened_plasma_energy_of_free_electrons_eV": 6.13, "least_unscreened_plasma_energy_over_polarisations_eV": 5.93, "polarisation_of_plasmon_and_onset": "none, as they are those of the mean ε", "lowest_plasmon_eV": 10.28, "interband_onset_eV": null, "reflectance_percent": {"450 nm": 53, "550 nm": 52, "633 nm": 58, "650 nm": 60}, "permittivity_at_633_nm": {"ε1": -5.7, "ε2": 14}, "interband_ε2": {"0.5 eV": 159, "0.75 eV": 56, "1 eV": 31, "1.25 eV": 23, "1.5 eV": 17, "2 eV": 14, "3 eV": 17, "5 eV": 17}, "plasmonic_quality_−ε1/ε2_at_633_nm": 0.4, "colour_CIELAB": {"L*": 78, "a*": 3, "b*": 0, "C*": 3}, "sunlight_absorbed_by_an_opaque_piece_percent": 30, "daylight_through_a_10_nm_film_percent": 26, "width_of_hyperbolic_range_eV": 0.0, "absorption_of_a_small_sphere_in_water_um2_per_um3": {"400 to 700 nm": 15, "700 to 1350 nm": 3.3}, "mean_interband_ε2_from_800_to_2500_nm": 45}, "structure": {"cell": {"a": 13.957, "b": 4.645, "c": 2.946, "beta": 98.01}, "sites": [["Zr", "2a", 0, 0, 0], ["Nb", "4i", 0.2032, 0, 0.7986], ["Nb", "4i", 0.3958, 0, 0.5593]], "relaxed_in": "r²SCAN", "starting_structure": "a calculated one from the Alexandria database"}, "ground_state": {"method": "r²SCAN", "program": "dft", "energy_above_hull_meV_per_atom": 64, "magnetic_order": "none"}, "notes_on_the_results": {"notes": ["The free electrons' plasma energy is 6.13 eV (6.3 at 19° from c, 6.1 along b and 5.9 at 11° from a). The mean ε₁ first rises through zero at 3.96 eV, but with an ε₂ of 15 that is too damped to count as a plasmon. The lowest zero that is sharp, or has little loss, is the plasmon at 10.28 eV.", "Up to 8 eV, the mean ε₂ of the transitions between bands has local peaks of 19 at 2.5 eV and 19 at 4.6 eV. It is already over 1 at 0.3 eV, the lowest energy that is looked at, so no onset is given. A clear window, in which it stays under 1 just above the plasmon, is looked for only where the plasmon lies under 5 eV.", "At 633 nm, depending on the polarisation, the reflectance runs from 55 to 60%, a contrast of 5 points.", "The absorption of a small sphere of it in water has no strong, clear peak between 0.5 and 5 eV. The sphere's plasmon needs ε₁ near −3.5 and a small ε₂.", "From 3.87 eV to 4.44 eV, ε₁ is negative for one polarisation and positive for another, and that is the widest of several such stretches. But to count as hyperbolic it has to be larger in size than ε₂ in both, and no such range is 0.05 eV wide. Within that stretch it comes nearest at 4.31 eV, where ε is −1.2 + 18i nearly perpendicular to the ab plane and 1.1 + 18i at 4° from a.", "The remaining notes are on the crystal's structure and ground state.", "The crystal's relaxation began in space group P-1 with 5 atoms in the primitive cell, and ended within 0.03 Å of the higher symmetry of space group C2/m."]}, "run_times": {"this_property": ["r²SCAN single point with independent-particle optics (5 atoms, 720 k-points, 360-point k-mesh for the optics, 88 bands, k·p interpolation between the k-points): 69 s on 4 vCPUs (Intel Xeon 6975P-C)."]}}